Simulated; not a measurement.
{"formula": "NaTi5Se8", "space_group": "C2/m", "property": "orbital make-up of the electronic states", "method": {"name": "r²SCAN, with Löwdin's projections of the states", "program": "our DFT code", "known_error": "In our tests on 61 crystals, our DFT code and VASP agreed within 0.05 eV on a centre and 1 point on a share nine times in ten, but another choice of orbitals often changes a share by 10 to 60% of itself, and typically moves a centre by 0.1 eV, or by 0.3 for an early metal's d and 0.7 for a metal's p."}, "notes": ["Our DFT code projects the states on free atoms' orbitals, made orthogonal by Löwdin's method, and our own script averages over energy, so counts and shares are approximate.", "A shell's centre is the mean energy of the middle 80% of its filled states, over all its element's atoms, and its marks are the means around their 10% and 90% points. Its count includes its share of the bonds, so a formally empty shell has one too.", "Energies are from the Fermi level, and states are counted down to −17 eV. A shell may have gaps between its marks, so its centre is a mean and needn't be a level. Weight in a distant band can pull a mark far out, and the centre too.", "Densities of states are of both spins, and are converged to about 5%, except beside narrow peaks and in dips. Those at the Fermi level are averaged over about 0.1 eV, so beside a steep edge they take in its tail.", "The rest of the states lies in shells that aren't named, such as most elements' outer s, or in no orbital, as between the atoms. Most metals' empty p shells aren't projected on, so their neighbours' counts and shares take in part of that weight.", "These states are calculated without spin–orbit coupling, which would split Se 4p.", "The remaining notes are on the crystal's structure and ground state.", "Without a U, r²SCAN can turn an insulating sulfide or selenide with moments into a metal, as r²SCAN did GaV₄S₈ in our tests, though most such metals had no gap in HSE06 either.", "r²SCAN can give a metal moments that are too large, or that the real one lacks, and can choose the wrong order."], "caution": "The crystal's structure or ground state is in some doubt; see the notes after the results.", "structure": {"cell": {"a": 18.872, "b": 3.623, "c": 9.08, "beta": 104.78}, "sites": [["Na", "2a", 0, 0, 0], ["Ti", "2d", 0, 0.5, 0.5], ["Ti", "4i", 0.1488, 0, 0.4812], ["Ti", "4i", 0.2097, 0, 0.8523], ["Se", "4i", 0.0748, 0, 0.6714], ["Se", "4i", 0.2616, 0, 0.3446], ["Se", "4i", 0.3403, 0, 0.0037], ["Se", "4i", 0.4185, 0, 0.6944]], "relaxed_in": "r²SCAN", "starting_structure": "a calculated one from the Materials Project"}, "values": {"filled_shells": {"Ti 3d": {"electrons_per_atom": 2.8, "centre_eV": -2.65, "lower_mark_eV": -6.9, "upper_mark_eV": -0.3}, "Se 4p": {"electrons_per_atom": 4.6, "centre_eV": -3.76, "lower_mark_eV": -5.5, "upper_mark_eV": -2.2}}, "states_at_the_fermi_level_per_eV_per_atom": 0.32, "mean_states_per_eV_per_atom_in_ranges_from_the_fermi_level": {"−1.5 to 0 eV": 0.27, "−0.3 to 0 eV": 0.42, "0 to 0.3 eV": 0.59, "0 to 1.5 eV": 0.89}, "shares_at_the_fermi_level_percent": {"Ti 3d": 85, "Se 4p": 10, "the rest": 5}, "states_at_the_fermi_level_per_eV_per_atom_of_its_element": {"Ti 3d": 0.77, "Se 4p": 0.057}}, "ground_state": {"method": "r²SCAN", "program": "our DFT code", "energy_above_hull_meV_per_atom": 16, "magnetic_order": "ferromagnetic", "kind_of_order_is_decided_in_this_method": false}, "notes_on_the_results": {"notes": ["Within 1.5 eV of the Fermi level the density of states, per eV and atom and averaged over about 0.1 eV, is highest (1.18) at +0.85 eV. Within 1.5 eV of the Fermi level it is lowest (0.084) at −1.15 eV.", "The remaining notes are on the crystal's structure and ground state.", "The magnetic order is undecided, since the lowest states are too close to rank with confidence."]}, "run_times": {"this_property": ["Our DFT code, r²SCAN single point with density of states (14 atoms, 400 k-points, 2,888-point k-mesh for the density of states, spin-polarised): 6.6 min on 16 vCPUs (AMD EPYC)."]}}